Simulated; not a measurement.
{"material": "amorphous Si₄₂Se₅₈", "nominal_atomic_percent": {"Se": 58.0, "Si": 42.0}, "how_its_cells_were_made": "A learned potential (a NEP) cooled 6 melts of about 100 atoms (starting temperature 1200 K) at 0.7 K/ps, under 0.3 GPa, and another, PET-MAD, annealed them. VASP, in r²SCAN+rVV10 without spin, then relaxed each glass's atoms and volume at 0 K. The melts were cooled under a load, which was chosen to bring six trial glasses near their measured densities. So fast a quench leaves more disorder than a real glass has, and the composition may really crystallise or unmix.", "cell": "Number 1 of 6. One cell's values scatter about the glass's.", "atoms_in_the_cell": {"Se": 58, "Si": 42}, "structure": {"method": "A learned potential's quench, last relaxed in r²SCAN+rVV10 by our DFT code.", "cubic_cell_side_angstrom": 14.764, "positions_angstrom": {"Se": [[11.01, 1.55, 3.51], [14.5, 10.07, 13.51], [8.88, 12.3, 6.52], [12.39, 11.06, 1.13], [12.33, 13.36, 13.11], [2.5, 13.26, 5.78], [5.42, 5.05, 1.14], [2.27, 10.88, 8.83], [9.66, 10.23, 9.35], [0.07, 13.9, 9.65], [9.5, 4.55, 1.96], [3.66, 4.34, 4.07], [7.03, 10.95, 12.35], [6.14, 9.69, 5.37], [10.14, 2.37, 10.41], [4.53, 13.27, 11.44], [0.97, 13.5, 13.52], [3.58, 13.12, 2.08], [8.06, 1.29, 7.24], [12.99, 3.9, 1.3], [6.84, 14.38, 13.92], [6.07, 4.5, 7.48], [6.03, 13.48, 5.01], [3.2, 10.31, 12.54], [11.42, 13.74, 9.33], [8.94, 10.09, 2.43], [13.04, 8.38, 10.5], [7.9, 7.84, 10.96], [3.22, 6.84, 13.1], [4.64, 0.26, 8.21], [1.57, 14.32, 2.4], [10.76, 1.99, 14.11], [2.48, 1.48, 11.24], [12.07, 7.52, 1.86], [11.1, 3.03, 6.86], [7.39, 4.76, 12.51], [13.6, 10.33, 7.22], [4.38, 9.11, 2.39], [7.39, 7.92, 14.71], [14.0, 14.52, 5.15], [1.74, 4.48, 0.7], [7.1, 2.82, 3.87], [13.3, 0.07, 1.4], [4.82, 8.02, 8.65], [7.07, 6.31, 4.24], [6.11, 11.43, 8.5], [1.03, 7.46, 8.06], [11.54, 12.43, 4.07], [9.4, 13.74, 1.7], [10.57, 6.38, 13.25], [0.97, 8.14, 1.14], [9.49, 6.36, 7.28], [14.28, 6.28, 13.09], [1.76, 7.51, 4.63], [6.19, 1.99, 10.8], [3.12, 5.15, 9.8], [0.46, 10.91, 3.75], [12.1, 5.57, 4.63]], "Si": [[0.49, 11.68, 10.07], [1.68, 11.93, 12.04], [11.57, 5.35, 2.39], [8.34, 6.8, 12.95], [6.76, 0.65, 8.98], [8.56, 4.59, 4.05], [8.88, 13.46, 14.28], [6.73, 13.19, 11.97], [1.94, 9.73, 5.13], [4.16, 10.25, 4.37], [9.13, 9.39, 0.25], [2.28, 8.37, 11.65], [3.35, 5.39, 2.04], [10.25, 4.83, 5.73], [12.24, 9.98, 13.83], [12.42, 14.48, 3.48], [4.41, 0.59, 10.46], [8.32, 11.97, 8.73], [8.16, 4.86, 8.42], [7.19, 5.74, 10.43], [2.67, 7.6, 2.54], [11.13, 11.5, 12.44], [1.61, 14.13, 11.35], [8.01, 13.82, 10.13], [10.48, 14.67, 13.11], [5.8, 4.62, 3.35], [0.85, 13.13, 4.23], [10.47, 11.78, 2.15], [9.98, 0.11, 10.77], [4.08, 12.59, 4.25], [5.21, 5.8, 9.16], [1.38, 6.48, 14.41], [11.09, 8.11, 14.63], [9.0, 11.26, 13.49], [14.69, 8.3, 12.08], [13.35, 10.45, 9.5], [2.8, 7.43, 9.51], [11.87, 1.87, 1.39], [9.35, 2.82, 8.3], [1.04, 9.65, 7.35], [6.69, 11.71, 6.3], [11.35, 11.56, 10.11]]}}, "density": {"method": "The volume that VASP's r²SCAN+rVV10 gave after the learned potential's quench.", "known_error": "It was about 4% under the measured density in 32 chalcogenide glasses and films.", "g_per_cm3": 2.97}, "thermal_conductivity": {"method": "Calculated by the harmonic theory of Allen and Feldman, in r²SCAN+rVV10 without spin, by our plane-wave PAW DFT code. That relaxed the cell's atoms again at its volume, to 0.003 eV/Å, and found its force constants by perturbation theory, at 300 eV and Γ. They were interpolated to 4×4×4 wavevectors, with the long-ranged forces of the Born charges. A mode's diffusivity sums its couplings to the others by the heat flux, and we gave that sum's delta function a Gaussian's standard deviation of 0.55 meV, which is four spacings of the lower half of the modes. The modes have Bose–Einstein statistics, and the structure is frozen at every temperature. Anharmonicity, the long free paths of sound waves, any electrons' heat and a film's interfaces are left out.", "known_error": "It usually reads low, and it failed its check on changes. For about 35 chalcogenide glasses and films at room temperature, it gave a median of about 0.75 of the measured value, and 0.6 to 1.15 for eight in ten. Most bulk selenides read about 0.7, as did Ge₂Sb₂Te₅, the best-measured film, while one laboratory's films and two Te-rich glasses mostly read high. It followed the changes among bulk Ge–Ga–Se glasses, but among like tellurides it did worse than assuming none. Other temperatures are unchecked, and many such glasses soften or crystallise below 600 K.", "at_300_k_w_per_m_k": 0.148, "along_x_y_and_z_at_300_k_w_per_m_k": [0.159, 0.133, 0.154], "by_temperature_w_per_m_k": {"100 K": 0.115, "150 K": 0.13, "200 K": 0.139, "250 K": 0.145, "300 K": 0.148, "400 K": 0.153, "500 K": 0.155, "600 K": 0.156}}, "dielectric_response": {"method": "Perturbation theory in r²SCAN+rVV10 by our DFT code, on one shifted k-point, with the ions' part from the harmonic modes at Γ. One soft mode can dominate that part in a cell.", "known_error": "These weren't checked against measurements, and defect levels in a quenched cell's gap can inflate them. In 99 chalcogenide cells the electronic constant was a median 6% above that of a method in VASP, and the static one 9%.", "electronic_dielectric_constant": 4.66, "static_dielectric_constant": 5.81, "mean_born_charges_e": {"Se": -1.12, "Si": 1.54}}, "run_times": ["r²SCAN+rVV10 relaxation, perturbation theory with a field and Allen–Feldman sums in our DFT code (100 atoms): 989 s on 16 vCPUs (AMD EPYC)."]}